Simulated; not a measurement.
{"formula": "(NH4)2V(NH3)Cl5", "space_group": "Pnma", "property": "refractive index and optical absorption", "method": {"name": "r²SCAN+U+rVV10 by independent particles, moved to HSE06's gap, without excitons, local fields, phonons or spin–orbit coupling", "program": "dft", "known_error": "We have no test on magnets, and in our tests on 54 other crystals with direct gaps over 1.2 eV, it missed the refractive index measured below the gap by 3% on average."}, "notes": ["In a magnet one shift for all transitions is crude, and those within an ion's own shell, which colour many such crystals, are missing.", "The onsets share the error of HSE06's gap. In our tests on 44 magnetic insulators of 3d metals, HSE06 missed the measured gap, mostly an edge of absorption, by 0.7 eV on average, and was usually too wide.", "Coordinates of k are in the reciprocal axes of the conventional cell.", "The remaining notes are on the crystal's structure and ground state.", "In our tests on oxides, the gap in r²SCAN with a U missed measured ones by 0.5 eV on average, and was about as often too wide as too narrow.", "r²SCAN+U+rVV10 can choose the wrong magnetic order, or give one to a crystal that really has none."], "structure": {"cell": {"a": 13.33, "b": 10.597, "c": 6.709}, "sites": [["V", "4c", 0.1098, 0.25, 0.1875], ["N", "4c", 0.4893, 0.25, 0.5169], ["N", "8d", 0.1376, 0.5029, 0.6645], ["H", "4c", 0.4213, 0.25, 0.4468], ["H", "8d", 0.0118, 0.6726, 0.1069], ["H", "8d", 0.0647, 0.5121, 0.7123], ["H", "8d", 0.1376, 0.5001, 0.5107], ["H", "8d", 0.1684, 0.0788, 0.7213], ["H", "8d", 0.1784, 0.5791, 0.7131], ["Cl", "4c", -0.001, 0.25, 0.459], ["Cl", "4c", 0.2148, 0.25, 0.9023], ["Cl", "4c", 0.254, 0.25, 0.3934], ["Cl", "8d", 0.1062, 0.0199, 0.1837]], "relaxed_in": "r²SCAN+U+rVV10 (U = 1 eV on V)", "starting_structure": "a calculated one from the Materials Project"}, "values": {"refractive_index_at_long_wavelengths": 1.72, "electronic_permittivity": 2.97, "refractive_index_at_589_nm": 1.75, "refractive_index_at_589_nm_by_polarisation": {"along a": 1.76, "along b": 1.72, "along c": 1.78}, "birefringence_at_long_wavelengths": 0.047, "birefringence_at_589_nm": 0.059, "abbe_number": 32, "onset_of_direct_absorption_at_1_per_μm_eV": 4.01, "onset_above_band_gap_eV": 1.03, "onset_of_direct_absorption_at_10_per_μm_eV": 5.56, "direct_absorption_at_589_nm_per_μm": 0, "efficiency_of_an_ideal_solar_cell_0.5_μm_thick_by_direct_absorption_percent": 0.0}, "ground_state": {"method": "r²SCAN+U+rVV10", "program": "dft", "energy_above_hull_meV_per_atom": 0, "magnetic_order": "antiferromagnetic"}, "notes_on_the_results": {"notes": ["Every transition is moved up by 1.40 eV, which makes the least direct gap 2.99 eV, as in HSE06. That is also its band gap.", "The transition across r²SCAN+U+rVV10's least direct gap, at the zone-boundary point k = (0, 0.5, 0), is forbidden or nearly so: its Kane energy 2|p|²/m is under 0.01 eV. No transition at that point up to 3.0 eV higher has a mean Kane energy of 1 eV.", "Direct absorption that is under 1 per μm, but can still matter in a thick piece, begins at the least direct gap of 2.99 eV.", "Some polarisation reaches 1 per μm at 4.00 eV, and at 5.42 eV all of them do, a spread of 1.42 eV. By axis, it is first reached at 4.08 eV along a, 5.42 eV along b and 4.00 eV along c. In between, the strongest absorption falls back to 1.2 per μm, at 5.22 eV.", "Up to 10 eV, the mean ε₂, smoothed by 0.1 eV, has peaks of 0.70 at 4.4 eV, 1.3 at 5.9 eV, 2.8 at 7.1 eV and 2.0 at 8.3 eV.", "Sunlight (AM1.5G) offers 1.9 mA/cm² above the band gap of 2.99 eV, of which a film 500 nm thick on a mirror, with no reflection at its front, absorbs 0.0. With only the radiative loss of a perfect absorber with that gap, a film's efficiency would be 0.0%."]}, "run_times": {"this_property": ["HSE06 single point with band energies (80 atoms, 8 k-points, bands at 4 k-points, spin-polarised): 2.9 min on 32 vCPUs (Intel Xeon).", "r²SCAN+U+rVV10 single point with independent-particle optics (80 atoms, 54 k-points, 382 bands, k·p interpolation between the k-points, spin-polarised): 7.7 min on 16 vCPUs (Intel Xeon).", "r²SCAN+U+rVV10 single point with independent-particle optics (80 atoms, 54 k-points, 1 k-point for the optics, 128 empty bands, spin-polarised): 4.7 min on 16 vCPUs (Intel Xeon).", "Together these used 4.8 vCPU-hours."]}}